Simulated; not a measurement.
{"formula": "SrGaGe", "space_group": "P6_3/mmc", "property": "pair of antisites", "of": {"defect": "Ga and Ge on each other's sites", "charge": 0}, "method": {"name": "r²SCAN supercell, relaxed in a fixed cell", "program": "dft", "known_error": "It wasn't checked against measurement; in our tests larger cells changed it by up to 0.52 eV, and may change it by more where the two atoms aren't neighbours or leave their sites."}, "notes": ["Two nearby atoms of unlike elements, from among Ga, Ge and Sr, were exchanged in a supercell of 84 atoms that repeats every 11.3 Å, and all atoms were relaxed in the fixed cell.", "An element's sites are numbered in the order in which the structure lists them."], "caution": "The crystal's structure or ground state is in some doubt; see the notes after the results.", "structure": {"cell": {"a": 4.256, "c": 19.039}, "sites": [["Sr", "2a", 0, 0, 0], ["Sr", "2b", 0, 0, 0.25], ["Ga", "4f", "1/3", "2/3", 0.1437], ["Ge", "4f", "1/3", "2/3", 0.6122]], "relaxed_in": "r²SCAN", "starting_structure": "a calculated one from the Materials Project"}, "values": {"energy_to_exchange_two_nearby_atoms_eV": 0.22}, "ground_state": {"method": "r²SCAN", "program": "dft", "energy_above_hull_meV_per_atom": 0, "magnetic_order": "none"}, "notes_on_the_results": {"notes": ["The cheapest pair that stays exchanged is Ga–Ge (2.53 Å), whose exchange takes 0.22 eV.", "The mean distance to the atoms that were nearest to each site goes from 2.53 to 2.55 Å with Ge on Ga's site (2 Ge and 1 Ga) and from 2.53 to 2.49 Å with Ga on Ge's site (1 Ge and 2 Ga).", "A learned potential (PET-OMat) gave DFT its first guesses, and found no other low minimum by pushing the atoms around this pair, leaving aside any in which it goes back. Also relaxed: Ga–Sr2 (5.32 Å), 4.27 eV higher. Ga–Sr2 (3.18 Å), Ge–Sr1 (3.26 Å) and Ge–Sr1 (5.36 Å) don't count, since on relaxing one of the two atoms goes back to its own site, or to another site of its element, or a like atom takes the site that it left. Further pairs were relaxed only with that potential, which puts Ga–Sr1 (3.68 Å) higher, though it can misrank them, but can't rule out Ge–Sr2 (3.60 Å).", "The remaining notes are on the crystal's structure and ground state.", "Learned potentials relaxed some other structures of this formula and put them higher, and DFT didn't calculate them, so one may still be lower."]}, "run_times": {"this_property": ["The learned potential PET-OMat, relaxations of a supercell with an antisite pair, 2 runs (84 atoms): 81 s (5 defect positions) and 89 s (2 defect positions) on 16 vCPUs (AMD EPYC).", "r²SCAN relaxation in a fixed cell, 8 runs (84 atoms, 18 k-points): from 2.6 min (5 steps) to 13 min (28 steps) on 16 vCPUs (AMD EPYC), summing to 56 min.", "r²SCAN single point, 2 runs (12 atoms): 11 s (126 k-points) and 28 s (525 k-points) on 4 vCPUs (AMD EPYC).", "r²SCAN single point, 2 runs (84 atoms, 75 k-points): 8.0 to 9.8 min each on 16 vCPUs (AMD EPYC).", "Together these used 21 vCPU-hours.", "Its runs, timed or not, include those on the perfect crystal."]}}